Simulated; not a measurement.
{"formula": "Sb2O2(SO4)", "space_group": "P2_12_12", "property": "lattice thermal conductivity", "of": {"temperature_K": 300}, "method": {"name": "the phonons' Boltzmann equation by relaxation times, with three-phonon and isotope scattering, and wave-like tunnelling between branches, on forces from r²SCAN+rVV10", "program": "The DFT code and phono3py 4.13, with our own scripts for the force constants", "known_error": "In our tests near 300 K, some in PBEsol, crystals that were too anharmonic for this method or had imaginary modes came out at 0.3 to 4 times the measured value."}, "notes": ["The crystal is taken as perfectly ordered, and any mixing of its elements on one kind of site, as in a solid solution, would usually lower the conductivity, and greatly if their masses differ widely.", "Wavevectors q are in the reciprocal axes of the conventional cell.", "The values leave out spin–orbit coupling.", "The remaining notes are on the crystal's structure and ground state.", "The gap in r²SCAN+rVV10 is typically 20 to 30% too narrow, by our tests.", "With spin–orbit coupling a gap in r²SCAN+rVV10 is usually too narrow, so it needn't be nearer the real one than the gap without."], "caution": "Some of these results are doubtful; see the notes after them.", "values": {}, "structure": {"cell": {"a": 4.993, "b": 10.84, "c": 4.956}, "sites": [["Sb", "4c", 0.1338, 0.3143, 0.2059], ["S", "2a", 0, 0, 0.191], ["O", "4c", 0.0073, 0.7497, 0.8648], ["O", "4c", 0.0433, 0.1089, 0.3636], ["O", "4c", 0.239, 0.9824, 0.0154]], "relaxed_in": "r²SCAN+rVV10", "starting_structure": "a guess, made by putting other elements into another crystal's structure, and relaxing or resizing it with learned potentials"}, "ground_state": {"method": "r²SCAN+rVV10", "program": "dft", "energy_above_hull_meV_per_atom": 0, "magnetic_order": "none"}, "notes_on_the_results": {"notes": ["The conductivity isn't settled, since the fitted force constants give imaginary phonons, among them a long sound wave of 10i cm⁻¹ at q = (0, 0, 1/12) (in the Brillouin zone of P2_12_12), with 65% of its kinetic energy on Sb and 26% on O, which may be the fit's error or a real instability.", "With the imaginary modes simply left out, phono3py gives 1.7 W/(m K) at 300 K, as a mean over directions, with principal values from 1.0 to 2.2. That is by relaxation times and tunnelling, and without four-phonon scattering. It may be far off, and counts as no value. In our test in DFT, five real crystals with modes of up to 110i cm⁻¹ came out at 0.3 to 1.9 times their measured conductivities.", "A separate calculation of its harmonic spectrum, by frozen waves, found no imaginary mode at its own wavevectors."]}, "run_times": {"this_property": ["Drawing of randomly displaced supercells: 2 s on 4 vCPUs (Intel Xeon).", "r²SCAN+rVV10 single point, 78 runs: from 5 s (54 atoms, 4 k-points) to 20 s (90 atoms, 2×2×2 k-mesh) on 16 vCPUs (AMD EPYC), summing to 13 min.", "r²SCAN+rVV10 single point, 4 runs (72 atoms, 2 k-points): 16 to 20 s each on 4 vCPUs (AMD EPYC), summing to 71 s.", "r²SCAN DFPT permittivity and Born charges with their ground state (18 atoms, 48 k-points, further k-points of its own for the field's response): 16 s on 16 vCPUs (AMD EPYC).", "phono3py, harmonic phonons, after a fit of force constants to given forces (18 atoms, 405 q-points): 1.7 min on 16 vCPUs (AMD EPYC).", "phono3py, phonon Boltzmann transport by relaxation times with three-phonon scattering, after a fit of force constants to given forces (18 atoms, 405 q-points): 2.7 min on 16 vCPUs (AMD EPYC).", "Together these used 4.9 vCPU-hours."]}}